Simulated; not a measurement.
{"formula": "RbLiPu2Br8", "space_group": "P2/m", "property": "refractive index and optical absorption", "method": {"name": "r²SCAN+rVV10 by independent particles, moved to HSE06's gap, without excitons, local fields, phonons or spin–orbit coupling", "program": "dft", "known_error": "We have no test on magnets, and in our tests on 54 other crystals with direct gaps over 1.2 eV, it missed the refractive index measured below the gap by 3% on average."}, "notes": ["Spin–orbit coupling, which is left out, splits a partly filled f shell, and may change the gap and this spectrum markedly.", "The onsets share the error of HSE06's gap. We have no test on such magnets, and in our tests on four magnetic dioxides of actinides HSE06 missed the measured gap by 0.3 eV on average.", "Coordinates of k are in the reciprocal axes of the conventional cell.", "The remaining notes are on the crystal's structure and ground state.", "A partly filled 5f shell has several states in r²SCAN, and a calculation can end in one that is up to 0.1 eV per atom above the lowest, with another gap and another ranking of the magnetic orders.", "r²SCAN puts the filled 5f levels of plutonium too high and the empty ones too low, so the real gap may be much wider than r²SCAN's, as it was by 1.5 to 2 eV in our tests of three dioxides.", "With spin–orbit coupling a gap in r²SCAN+rVV10 is usually too narrow, so it needn't be nearer the real one than the gap without.", "r²SCAN+rVV10 can choose the wrong magnetic order, or give one to a crystal that really has none."], "caution": "Some of these results are doubtful; see the notes after them.", "structure": {"cell": {"a": 6.731, "b": 8.979, "c": 6.898, "beta": 94.71}, "sites": [["Rb", "1a", 0, 0, 0], ["Li", "1b", 0, 0.5, 0], ["Pu", "2l", 0.5, 0.2605, 0.5], ["Br", "2m", 0.2721, 0, 0.6169], ["Br", "2n", 0.2612, 0.5, 0.6465], ["Br", "4o", 0.2544, 0.2892, 0.1517]], "relaxed_in": "r²SCAN+rVV10", "starting_structure": "a calculated one from the Alexandria database"}, "values": {"refractive_index_at_long_wavelengths": 1.76, "electronic_permittivity": 3.1, "refractive_index_at_589_nm": 1.79, "refractive_index_at_589_nm_by_polarisation": {"at 35° from a": 1.73, "at 40° from c": 1.82, "along b": 1.82}, "birefringence_at_long_wavelengths": 0.08, "birefringence_at_589_nm": 0.088, "abbe_number": 34, "onset_of_direct_absorption_at_1_per_μm_eV": 3.83, "onset_above_band_gap_eV": 0.78, "onset_of_direct_absorption_at_10_per_μm_eV": 4.97, "direct_absorption_at_589_nm_per_μm": 0, "efficiency_of_an_ideal_solar_cell_0.5_μm_thick_by_direct_absorption_percent": 1.1}, "ground_state": {"method": "r²SCAN+rVV10", "program": "dft", "energy_above_hull_meV_per_atom": 88, "magnetic_order": "ferromagnetic", "kind_of_order_is_decided_in_this_method": false}, "notes_on_the_results": {"notes": ["Every transition is moved up by 2.16 eV, which makes the least direct gap 3.06 eV, as in HSE06. That is also its band gap.", "The transition across r²SCAN+rVV10's least direct gap, at the zone-boundary point k = (0.5, 0, 0), is forbidden or nearly so: its Kane energy 2|p|²/m is under 0.01 eV. No transition at that point up to 3.0 eV higher has a mean Kane energy of 1 eV.", "Direct absorption that is under 1 per μm, but can still matter in a thick piece, begins at the least direct gap of 3.06 eV.", "Some polarisation reaches 1 per μm at 3.46 eV, and each has done so by 3.94 eV. But they don't all reach it at once until 4.80 eV.", "Up to 10 eV, the mean ε₂, smoothed by 0.1 eV, has peaks of 0.68 at 5.0 eV, 1.7 at 6.2 eV and 3.4 at 8.8 eV.", "Sunlight (AM1.5G) offers 1.6 mA/cm² above the band gap of 3.06 eV, of which a film 500 nm thick on a mirror, with no reflection at its front, absorbs 0.4. With only the radiative loss of a perfect absorber with that gap, a film's efficiency would be 1.1%. That is as uncertain as the absorption near the edge.", "The shift exceeds the gap that it corrects, so the strength of the absorption near the edge is uncertain. Where that absorption is strong, the index is uncertain too, even at long wavelengths. In a magnet one shift for all transitions is crude, and those within an ion's own shell, which colour many such crystals, are missing. With Pu, spin–orbit coupling could lower the edge by anything from almost nothing to about 1.2 eV, and no value from this spectrum is corrected for that. If p, d or f levels of Pu form a band edge, spin–orbit coupling mixes them, which can brighten a weak or forbidden transition, though not one that parity forbids, and can shrink the spread between polarisations. r²SCAN+rVV10 misplaces the f levels of Pu, so the transitions from or to them are unreliable.", "The remaining notes are on the crystal's structure and ground state.", "The ground state's moments on plutonium are the spins alone, without the orbital moments that spin–orbit coupling brings. The real moments on plutonium, and their order, may be quite different, or they may vanish.", "The magnetic order is undecided, since the lowest states are too close to rank with confidence.", "The gap depends on the order: in r²SCAN+rVV10 and on the same k-points, another state, with opposed spins and no net moment, has a gap that is 0.11 eV wider."]}, "run_times": {"this_property": ["HSE06 single point with band energies, 2 runs (12 atoms, 20 k-points, bands at 8 k-points, spin-polarised): 4.5 to 17 min each on 16 vCPUs (AMD EPYC).", "PBEsol+U single point, 2 runs (12 atoms, 8 k-points, spin-polarised): 9 to 13 s each on 4 vCPUs (AMD EPYC).", "PBEsol+U search for the lowest filling of the orbitals (12 atoms, 8 k-points, spin-polarised, light settings): 79 s on 4 vCPUs (AMD EPYC).", "r²SCAN+rVV10 single point with independent-particle optics, 2 runs (12 atoms, 108 k-points, spin-polarised): 41 s (1 k-point for the optics, 45 empty bands) and 7.1 min (96 empty bands, k·p interpolation between the k-points) on 16 vCPUs (AMD EPYC).", "Together these used 8.0 vCPU-hours."]}}